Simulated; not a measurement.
{"formula": "AgAlS2", "space_group": "I-42d", "property": "core-level binding energy in X-ray photoemission", "of": {"line": "S 2p3/2"}, "method": {"name": "HSE06 without the valence electrons' spin–orbit coupling, with a core electron taken out of one atom in a supercell of 64 atoms, and the valence electrons relaxed (ΔSCF)", "program": "dft", "known_error": "In our tests without moments, this calculation in HSE06 missed 25 measured lines of B to Ti by 0.45 eV on average, mostly on the low side."}, "notes": ["The hole leaves the supercell charged. The DFT code adds 0.36 eV for its periodic images, with the electrons' permittivity of 5.0 to 5.4 that it gives in r²SCAN.", "Counted from the valence band's top, an energy tells as much of that top as of the atom's charge, and a spectrum that is counted from the Fermi level would lie higher.", "The energies are the calculation's own, with no measured line to set their scale. In the supercell, the DFT code's search for a lower state of the electrons was off. Satellites, vibrations and surfaces are left out.", "The remaining notes are on the crystal's structure and ground state.", "r²SCAN puts Cu's and Ag's filled d levels too high, so such a compound's gap is typically 0.6 to 1.1 eV too narrow, and can close."], "values": {"binding_energy_from_the_valence_band_top_eV": 160.5, "counted_from": "the valence band's top"}, "structure": {"cell": {"a": 5.732, "c": 10.34}, "sites": [["Ag", "4a", 0, 0, 0], ["Al", "4b", 0, 0, 0.5], ["S", "8d", 0.2953, 0.25, 0.125]], "relaxed_in": "r²SCAN", "starting_structure": "a measured one from the Crystallography Open Database"}, "ground_state": {"method": "r²SCAN", "program": "dft", "energy_above_hull_meV_per_atom": 0, "magnetic_order": "none"}, "notes_on_the_results": {"notes": ["The same calculation in plain r²SCAN gives 163.05 eV. Part of that difference is the core's own, and alike in all of the element's crystals."]}, "run_times": {"this_property": ["HSE06 single point (8 atoms, 32 k-points): 11 s on 16 vCPUs (AMD EPYC).", "r²SCAN DFPT permittivity and Born charges with their ground state (8 atoms, 5×5×5 k-mesh, 5×5×5 k-mesh for the density and further k-points of its own for the field's response): 10 s on 16 vCPUs (AMD EPYC).", "pydefect, image-charge correction: 2 s on 4 vCPUs (AMD EPYC).", "HSE06 ΔSCF core-level binding energy from a ground state and a spin-polarised core-hole run (64 atoms, 4 k-points): 25 min on 32 vCPUs (AMD EPYC).", "r²SCAN single point (8 atoms, 32 k-points): 4 s on 4 vCPUs (AMD EPYC).", "r²SCAN ΔSCF core-level binding energy from a ground state and a spin-polarised core-hole run (64 atoms, 4 k-points): 47 s on 16 vCPUs (AMD EPYC).", "Together these used 14 vCPU-hours."]}}